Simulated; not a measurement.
{"material": "amorphous Nb₁₆La₁₄Te₇₀ oxide", "family": "optical oxide films and glasses", "design": {"base": "Te", "second": "Nb", "second_percent": 16, "third": "La", "third_percent": 14, "fourth": null, "fourth_percent": 0}, "nominal_atomic_percent": {"La": 4.65, "Nb": 5.32, "O": 66.78, "Te": 23.26}, "method": "One cell of this glass, which learned potentials quenched from the melt and DFT then relaxed. One cell's values scatter about the glass's. Springs kept the hot anions from pairing. So fast a quench leaves more disorder than a real glass has, and the composition may really crystallise or unmix. VASP then calculated the cells in r²SCAN+rVV10 at one k-point, without spin. A cell counts as relaxed if no force is over 0.15 eV/Å. A learned potential proposes how the ions follow a strain or a field, and directions in which it slides are pinned. That can leave one cell's modulus a fifth too high. The moduli are Voigt's averages, an upper bound. Neighbours are counted within 1.32 times the cation's usual distance to its three nearest anions, and their means are over the cations. The mean bond length averages each kind of bond's median. The formation energy is from the elements' crystals and molecules, whose runs had their own cutoff and k-meshes, with no correction. The electrons' responses are plain r²SCAN's. The spectrum is of independent electrons on a finer mesh, with the empty bands raised by HSE06's shift. Tauc's line is fitted where α is 30,000 to 200,000 per cm, and no gap is given where it ends well below the cells' lowest transitions. The index is at 633 nm, from ε∞ in a finite field, with that spectrum's dispersion.", "check_against_measurements": {"summary": "Against measurements on dense films and bulk glasses of oxides and oxynitrides, this method's mean error, and its root-mean-square error in a change, were: density 1% low and 5% (45 cases); Young's modulus 18% low and 21% (29 cases); index 1% high and 3% (34 cases); dielectric constant κ 3% low and 37% (76 cases); Tauc gap 13% low and 23% (31 cases, and 1 with no value). Over amorphous materials of all sorts, they were 1% high and 2% for 50 bond lengths, and 1% high and 13% for 53 coordination numbers. No formation energy or thermal conductivity was compared.", "properties": {"density": {"bar": "met", "least_change_taken_as_resolved": "12%"}, "Young's modulus": {"bar": "missed, with an error in a change of 21% (23% among films), against a bar of 11% and 64% for predicting no change", "least_change_taken_as_resolved": "26%"}, "refractive index": {"bar": "missed, with an error in a change of 4.1% among films, against a bar of 3.5% and 19% for predicting no change", "least_change_taken_as_resolved": "7%"}, "dielectric constant κ": {"bar": "missed, with an error in a change of 37% (45% among films), against a bar of 15% and 90% for predicting no change", "least_change_taken_as_resolved": "57%"}, "Tauc gap": {"bar": "missed, with an error in a change of 23%, against a bar of 9% and 39% for predicting no change", "least_change_taken_as_resolved": "26%"}, "mean bond length": {"bar": "missed, with an error in a change of 2.7% among films, against a bar of 2% and 22% for predicting no change", "least_change_taken_as_resolved": "4%"}, "mean coordination number": {"bar": "missed, with an error in a change of 13% (15% among films), against a bar of 10% and 69% for predicting no change", "least_change_taken_as_resolved": "17%"}}}, "atoms_in_the_cell": {"La": 4, "Nb": 6, "O": 67, "Te": 23}, "density_g_per_cm3": 5.451, "youngs_modulus_gpa": 46.243, "mean_coordination": 5.0, "mean_bond_length_angstrom": 2.107, "formation_energy_ev_per_atom": -1.769, "static_dielectric_constant": 21.664, "refractive_index": 2.157, "tauc_gap_ev": 3.809, "bulk_modulus_gpa": 35.54, "shear_modulus_gpa": 18.02, "electronic_dielectric_constant": 4.402, "hse06_gap_between_levels_at_gamma_ev": 3.853, "failures": [], "structure_from_the_learned_potential": {"cubic_cell_side_angstrom": 11.464, "positions_angstrom": {"La": [[9.789, 9.308, 3.482], [9.647, 3.987, 10.737], [9.052, 7.902, 8.522], [6.45, 2.416, 1.038]], "Nb": [[1.062, 3.922, 2.393], [8.034, 4.432, 6.432], [11.161, 0.23, 9.981], [8.502, 10.011, 0.288], [0.714, 6.516, 9.371], [10.633, 7.606, 0.31]], "O": [[3.483, 8.549, 4.158], [0.176, 4.96, 3.795], [1.056, 10.403, 10.637], [10.283, 9.384, 1.08], [11.116, 6.551, 7.906], [4.247, 9.542, 8.384], [10.931, 10.341, 8.435], [6.962, 0.137, 0.22], [10.159, 0.831, 6.922], [4.263, 1.136, 0.387], [3.45, 0.457, 9.427], [7.583, 9.653, 4.572], [0.433, 4.197, 9.286], [9.87, 9.305, 6.195], [2.506, 3.003, 7.71], [6.094, 0.223, 3.169], [3.457, 0.522, 4.559], [9.333, 10.876, 10.372], [7.248, 8.852, 7.37], [6.959, 6.055, 2.831], [9.313, 6.97, 3.938], [1.692, 6.694, 5.221], [11.19, 5.844, 10.925], [9.123, 3.574, 8.016], [7.444, 4.529, 0.473], [11.232, 0.948, 0.202], [8.248, 2.203, 5.887], [2.141, 2.571, 1.341], [9.598, 4.499, 5.362], [6.644, 3.121, 7.497], [6.045, 0.16, 8.602], [4.258, 2.166, 2.875], [8.88, 2.297, 0.795], [6.653, 4.995, 5.273], [4.163, 3.32, 5.386], [4.897, 2.988, 10.117], [3.962, 7.276, 1.175], [4.975, 9.984, 1.329], [4.917, 4.56, 1.55], [0.893, 8.954, 4.067], [9.244, 6.331, 1.206], [10.269, 0.01, 4.565], [0.785, 4.434, 6.364], [4.687, 4.811, 7.879], [2.474, 5.912, 8.719], [7.542, 9.249, 2.031], [1.456, 2.423, 3.741], [6.851, 9.27, 10.712], [6.415, 3.284, 3.325], [11.056, 8.082, 9.913], [0.993, 1.368, 9.1], [9.971, 1.798, 9.494], [8.222, 5.991, 7.264], [2.029, 8.279, 9.0], [8.95, 2.13, 3.398], [3.724, 7.414, 6.66], [5.566, 10.712, 6.028], [1.43, 7.569, 11.45], [9.003, 11.284, 1.863], [7.472, 2.689, 9.926], [8.114, 6.014, 9.915], [11.071, 3.811, 1.341], [8.889, 8.189, 11.043], [11.411, 7.455, 2.13], [1.974, 9.553, 1.617], [2.245, 5.26, 1.942], [5.36, 5.936, 10.669]], "Te": [[5.128, 1.485, 4.504], [3.754, 7.521, 8.539], [10.095, 1.378, 1.89], [9.932, 1.908, 5.055], [2.311, 8.476, 5.579], [11.269, 5.793, 5.487], [5.506, 10.588, 11.011], [8.335, 1.84, 8.369], [7.454, 10.366, 6.341], [3.266, 4.443, 6.629], [1.796, 7.891, 2.622], [8.867, 5.509, 2.909], [3.731, 5.584, 0.473], [4.453, 11.303, 7.708], [2.561, 1.2, 2.744], [6.114, 4.119, 9.086], [5.991, 9.74, 3.02], [7.117, 6.368, 0.027], [0.507, 2.934, 7.921], [2.364, 9.206, 11.16], [3.227, 1.965, 10.515], [11.118, 10.677, 6.569], [5.56, 4.93, 3.633]]}}, "structure_relaxed_by_dft": {"cubic_cell_side_angstrom": 11.597, "positions_angstrom": {"La": [[9.868, 9.476, 3.54], [9.782, 4.025, 10.872], [9.121, 7.891, 8.617], [6.582, 2.433, 1.023]], "Nb": [[1.105, 3.98, 2.391], [8.171, 4.408, 6.472], [11.319, 0.222, 10.129], [8.581, 10.138, 0.293], [0.679, 6.62, 9.509], [10.687, 7.695, 0.313]], "O": [[3.477, 8.607, 4.274], [0.219, 4.976, 3.839], [1.029, 10.526, 10.814], [10.325, 9.448, 1.13], [11.272, 6.652, 8.003], [4.131, 9.698, 8.327], [11.011, 10.552, 8.548], [7.029, 0.137, 0.209], [10.293, 0.878, 6.986], [4.38, 1.207, 0.364], [3.477, 0.5, 9.555], [7.681, 9.839, 4.66], [0.403, 4.237, 9.398], [10.003, 9.481, 6.29], [2.517, 3.051, 7.839], [6.142, 0.224, 3.201], [3.536, 0.529, 4.567], [9.488, 11.009, 10.572], [7.411, 8.983, 7.452], [7.097, 6.098, 2.855], [9.411, 7.11, 3.937], [1.684, 6.738, 5.207], [11.261, 5.928, 11.03], [9.282, 3.547, 8.066], [7.534, 4.559, 0.446], [11.312, 0.985, 0.202], [8.385, 2.251, 5.909], [2.22, 2.631, 1.357], [9.74, 4.562, 5.405], [6.743, 3.15, 7.567], [6.104, 11.594, 8.906], [4.323, 2.223, 2.927], [9.015, 2.35, 0.822], [6.832, 4.973, 5.255], [4.213, 3.25, 5.541], [5.037, 2.95, 10.14], [3.924, 7.388, 0.972], [5.083, 10.119, 1.362], [5.01, 4.725, 1.577], [0.854, 9.032, 4.083], [9.344, 6.39, 1.22], [10.386, 0.025, 4.641], [0.793, 4.49, 6.468], [4.691, 4.785, 7.987], [2.496, 6.042, 8.979], [7.647, 9.431, 2.099], [1.519, 2.461, 3.742], [6.922, 9.408, 10.884], [6.52, 3.332, 3.27], [11.107, 8.18, 10.036], [0.964, 1.418, 9.244], [10.063, 1.79, 9.631], [8.318, 5.941, 7.386], [1.993, 8.408, 9.166], [9.088, 2.112, 3.423], [3.6, 7.44, 6.82], [5.723, 10.931, 6.203], [1.333, 7.692, 11.573], [9.144, 11.447, 1.851], [7.616, 2.769, 9.997], [8.209, 6.084, 10.067], [11.249, 3.854, 1.335], [8.954, 8.296, 11.176], [11.517, 7.541, 2.14], [1.921, 9.636, 1.622], [2.271, 5.327, 1.891], [5.436, 5.949, 10.772]], "Te": [[5.183, 1.476, 4.528], [3.703, 7.641, 8.679], [10.214, 1.403, 1.901], [10.056, 1.918, 5.084], [2.276, 8.502, 5.653], [11.438, 5.803, 5.526], [5.574, 10.718, 11.135], [8.5, 1.857, 8.499], [7.605, 10.504, 6.432], [3.325, 4.416, 6.704], [1.722, 8.005, 2.657], [9.012, 5.624, 2.947], [3.776, 5.629, 0.45], [4.567, 11.458, 7.862], [2.631, 1.271, 2.743], [6.198, 4.135, 9.124], [6.064, 9.888, 3.03], [7.16, 6.374, 0.016], [0.538, 2.971, 8.047], [2.321, 9.285, 11.31], [3.355, 2.02, 10.622], [11.234, 10.848, 6.685], [5.717, 4.968, 3.637]]}}, "run_times": ["melt and quench on the learned potential PET-MAD-S 1.6 (with VASP's single points, to correct its pressure), 6 runs (99 to 102 atoms): 7,087 to 9,715 s each on 4 vCPUs (AMD EPYC).", "r²SCAN+rVV10 relaxation in VASP, 6 runs (99 to 102 atoms): 930 to 3,116 s each on 16 vCPUs (AMD EPYC).", "r²SCAN response to a field in VASP, 4 runs (99 to 102 atoms): 1,718 to 4,514 s each on 16 vCPUs (AMD EPYC, Intel Xeon).", "r²SCAN+rVV10 force constants in VASP, 4 runs (99 to 102 atoms): 677 to 1,627 s each on 16 vCPUs (AMD EPYC, Intel Xeon).", "r²SCAN+rVV10 elastic constants in VASP, 6 runs (99 to 102 atoms): 1,131 to 2,164 s each on 16 vCPUs (AMD EPYC, Intel Xeon).", "HSE06 levels in VASP, 4 runs (99 to 102 atoms): 267 to 461 s each on 16 vCPUs (AMD EPYC, Intel Xeon).", "r²SCAN optical spectrum in VASP, 4 runs (99 to 102 atoms): 620 to 1,788 s each on 16 vCPUs (AMD EPYC, Intel Xeon)."]}